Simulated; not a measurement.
{"formula": "Li2CdSnS4", "space_group": "Pmn2_1", "property": "Raman spectrum", "method": {"name": "harmonic modes at Γ, from force constants, Born charges and Raman tensors by perturbation theory in r²SCAN, with Placzek's formula for a powder's areas at 532 nm and 300 K, off resonance", "program": "The DFT code, with our own scripts for the modes, their symmetries and their areas", "known_error": "In our tests on 40 insulators, half of 110 measured Raman lines were met within 1.4%, and nine in ten within 7%; the line of largest area was the one that is measured strongest in 8 of 10 crystals (whose spectra we took from memory), and no efficiency was set against a measured one."}, "notes": ["Strongest means of largest area. Widths aren't calculated, and a narrow line may stand taller.", "Only a few kinds of bond are examined in naming a mode's motion, so it may also stretch others.", "Stability away from Γ wasn't calculated.", "The values leave out spin–orbit coupling.", "The remaining notes are on the crystal's structure and ground state.", "The gap in r²SCAN is typically 20 to 30% too narrow, by our tests."], "caution": "Some of these results are doubtful; see the notes after them.", "values": {"lines_allowed_by_symmetry": 45, "strongest_line_cm-1": 333, "strongest_line_percent_of_area": 19, "strongest_line_efficiency_1e-9_per_cm_per_sr": 380, "total_efficiency_1e-9_per_cm_per_sr": 2000, "lines": [{"frequency_cm-1": 43, "symmetry": "A2", "area_percent_of_strongest": null, "kinetic_energy_and_motion": "Cd 55%, Sn 27%, S 17%"}, {"frequency_cm-1": 57, "symmetry": "A1", "area_percent_of_strongest": 19, "kinetic_energy_and_motion": "Cd 74%, S 22%"}, {"frequency_cm-1": 61, "symmetry": "B2", "area_percent_of_strongest": "<1", "kinetic_energy_and_motion": "Cd 62%, Sn 23%, S 15%"}, {"frequency_cm-1": 69, "symmetry": "A1", "area_percent_of_strongest": 7, "kinetic_energy_and_motion": "Sn 63%, S 29%; shifts SnS₄ groups"}, {"frequency_cm-1": 82, "symmetry": "B1", "area_percent_of_strongest": 7, "kinetic_energy_and_motion": "Cd 45%, S 45%"}, {"frequency_cm-1": 83, "symmetry": "B2", "area_percent_of_strongest": 5, "kinetic_energy_and_motion": "Cd 46%, Sn 32%, S 20%"}, {"frequency_cm-1": 83, "symmetry": "A2", "area_percent_of_strongest": 30, "kinetic_energy_and_motion": "S 83%, Li 17%; turns SnS₄ groups"}, {"frequency_cm-1": 92, "symmetry": "A1", "area_percent_of_strongest": 1, "kinetic_energy_and_motion": "Cd 57%, Sn 22%, S 18%"}, {"frequency_cm-1": 96, "symmetry": "B2", "area_percent_of_strongest": 11, "kinetic_energy_and_motion": "Sn 47%, Cd 28%, S 22%"}, {"frequency_cm-1": 108, "symmetry": "A2", "area_percent_of_strongest": 6, "kinetic_energy_and_motion": "Sn 48%, Cd 28%, S 24%"}, {"frequency_cm-1": 125, "symmetry": "B1", "area_percent_of_strongest": 6, "kinetic_energy_and_motion": "S 44%, Sn 39%; bends SnS₄ groups"}, {"frequency_cm-1": 132, "symmetry": "A2", "area_percent_of_strongest": 7, "kinetic_energy_and_motion": "S 82%, Li 18%; bends SnS₄ groups"}, {"frequency_cm-1": 139, "symmetry": "A1", "area_percent_of_strongest": 49, "kinetic_energy_and_motion": "S 57%, Sn 29%; bends SnS₄ groups"}, {"frequency_cm-1": 151, "symmetry": "B1", "area_percent_of_strongest": 6, "kinetic_energy_and_motion": "S 75%, Li 18%; bends SnS₄ groups"}, {"frequency_cm-1": 177, "symmetry": "B2", "area_percent_of_strongest": 1, "kinetic_energy_and_motion": "S 78%"}, {"frequency_cm-1": 183, "symmetry": "A2", "area_percent_of_strongest": 6, "kinetic_energy_and_motion": "S 79%, Li 18%"}, {"frequency_cm-1": 185, "symmetry": "B1", "area_percent_of_strongest": "<1", "kinetic_energy_and_motion": "S 97%; turns SnS₄ groups"}, {"frequency_cm-1": 224, "symmetry": "B1", "area_percent_of_strongest": 3, "kinetic_energy_and_motion": "S 77%, Cd 15%; turns SnS₄ groups"}, {"frequency_cm-1": 227, "symmetry": "A2", "area_percent_of_strongest": "<1", "kinetic_energy_and_motion": "S 80%, Cd 16%; turns SnS₄ groups"}, {"frequency_cm-1": 227, "symmetry": "B2", "area_percent_of_strongest": "<1", "kinetic_energy_and_motion": "S 83%; stretches Cd–S"}, {"frequency_cm-1": 234, "symmetry": "A1", "area_percent_of_strongest": 23, "kinetic_energy_and_motion": "S 79%; turns SnS₄ groups"}, {"frequency_cm-1": 246, "symmetry": "A1", "area_percent_of_strongest": 9, "kinetic_energy_and_motion": "S 78%; bends SnS₄ groups"}, {"frequency_cm-1": 247, "symmetry": "B2", "area_percent_of_strongest": 9, "kinetic_energy_and_motion": "S 80%; bends SnS₄ groups"}, {"frequency_cm-1": 257, "symmetry": "B2", "area_percent_of_strongest": 11, "kinetic_energy_and_motion": "S 84%; bends SnS₄ groups"}, {"frequency_cm-1": 260, "symmetry": "A1", "area_percent_of_strongest": 40, "kinetic_energy_and_motion": "S 91%; bends SnS₄ groups"}, {"frequency_cm-1": 320, "symmetry": "B2", "area_percent_of_strongest": "<1", "kinetic_energy_and_motion": "S 68%, Li 31%; stretches Sn–S symmetrically"}, {"frequency_cm-1": 326, "symmetry": "B1", "area_percent_of_strongest": 3, "kinetic_energy_and_motion": "S 45%, Li 39%, Sn 16%; stretches Sn–S antisymmetrically"}, {"frequency_cm-1": 333, "symmetry": "A1", "area_percent_of_strongest": 100, "kinetic_energy_and_motion": "S 56%, Li 40%; stretches Sn–S"}, {"frequency_cm-1": 336, "symmetry": "A2", "area_percent_of_strongest": 6, "kinetic_energy_and_motion": "S 63%, Sn 22%, Li 15%; stretches Sn–S antisymmetrically"}, {"frequency_cm-1": 338, "symmetry": "A1", "area_percent_of_strongest": 65, "kinetic_energy_and_motion": "S 61%, Li 30%; stretches Sn–S"}, {"frequency_cm-1": 340, "symmetry": "A2", "area_percent_of_strongest": "<1", "kinetic_energy_and_motion": "Li 82%, S 18%"}, {"frequency_cm-1": 342, "symmetry": "A1", "area_percent_of_strongest": 12, "kinetic_energy_and_motion": "Li 72%, S 26%"}, {"frequency_cm-1": 345, "symmetry": "B1", "area_percent_of_strongest": 5, "kinetic_energy_and_motion": "Li 60%, S 36%"}, {"frequency_cm-1": 345, "symmetry": "B2", "area_percent_of_strongest": 4, "kinetic_energy_and_motion": "S 49%, Li 38%; stretches Sn–S antisymmetrically"}, {"frequency_cm-1": 347, "symmetry": "B1", "area_percent_of_strongest": 8, "kinetic_energy_and_motion": "Li 70%, S 29%"}, {"frequency_cm-1": 348, "symmetry": "A1", "area_percent_of_strongest": 44, "kinetic_energy_and_motion": "S 79%, Sn 16%; stretches Sn–S antisymmetrically"}, {"frequency_cm-1": 348, "symmetry": "A2", "area_percent_of_strongest": 3, "kinetic_energy_and_motion": "Li 64%, S 35%"}, {"frequency_cm-1": 350, "symmetry": "B2", "area_percent_of_strongest": 11, "kinetic_energy_and_motion": "Li 47%, S 46%"}, {"frequency_cm-1": 351, "symmetry": "A1", "area_percent_of_strongest": 13, "kinetic_energy_and_motion": "S 53%, Li 39%"}, {"frequency_cm-1": 356, "symmetry": "B2", "area_percent_of_strongest": 3, "kinetic_energy_and_motion": "Li 59%, S 36%"}, {"frequency_cm-1": 359, "symmetry": "B2", "area_percent_of_strongest": "<1", "kinetic_energy_and_motion": "S 56%, Li 29%; stretches Sn–S antisymmetrically"}, {"frequency_cm-1": 375, "symmetry": "A1", "area_percent_of_strongest": 2, "kinetic_energy_and_motion": "Li 83%, S 16%"}, {"frequency_cm-1": 375, "symmetry": "A2", "area_percent_of_strongest": 1, "kinetic_energy_and_motion": "Li 82%, S 18%"}, {"frequency_cm-1": 376, "symmetry": "B1", "area_percent_of_strongest": "<1", "kinetic_energy_and_motion": "Li 82%, S 18%"}, {"frequency_cm-1": 396, "symmetry": "B2", "area_percent_of_strongest": "<1", "kinetic_energy_and_motion": "Li 69%, S 29%"}], "optical_modes_by_where_symmetry_allows_them": {"Raman": "10A2", "Raman and infrared": "13A1 + 9B1 + 13B2"}, "mean_electronic_permittivity": 4.58}, "structure": {"cell": {"a": 8, "b": 6.988, "c": 6.536}, "sites": [["Li", "4b", 0.2482, 0.1684, 0], ["Cd", "2a", 0, 0.3419, 0.5], ["Sn", "2a", 0, 0.6698, 0.9977], ["S", "2a", 0, 0.3424, 0.1089], ["S", "2a", 0, 0.6847, 0.63], ["S", "4b", 0.2408, 0.8375, 0.1257]], "relaxed_in": "r²SCAN", "starting_structure": "a measured one from the Crystallography Open Database"}, "ground_state": {"method": "r²SCAN", "program": "dft", "energy_above_hull_meV_per_atom": 0, "magnetic_order": "none"}, "notes_on_the_results": {"notes": ["Its lines under 50 cm⁻¹ aren't counted among the strongest, in the shares or in the efficiencies. They lie close to the laser's own line, and their areas go nearly as the inverse square of an unsure frequency. As calculated, and in percent of the strongest line above 50 cm⁻¹, the area is 40 at 43 cm⁻¹.", "The line at 338 cm⁻¹ is 65% as strong as the strongest, so the calculation's error could make them change places.", "In the vibration at 333 cm⁻¹, with the largest move of an atom taken as 0.1 Å, the first-order changes of length include +0.02 to +0.07 Å for Sn–S (2.40 to 2.41 Å long), −0.09 to +0.05 Å for Li–S (2.42 to 2.45 Å long, and changing most at 2.45) and −0.03 to 0.00 Å for Cd–S (2.54 to 2.56 Å long).", "For the three strongest lines above 50 cm⁻¹, the sites with at least 15% of the kinetic energy are: Li (40%) and S1 (31%) in the A1 line at 333 cm⁻¹; S2 (53%) and Li (30%) in the A1 line at 338 cm⁻¹; S3 (51%) and Sn (29%) in the A1 line at 139 cm⁻¹. An element's sites are numbered in the structure's order.", "With a least direct gap of only 2.47 eV in r²SCAN, the Raman strengths are rough, and in our test a gap of 1.2 eV gave ZnO the wrong strongest line. They grow fast as a gap narrows, so any error in the gap shows in them, and a laser of 2.33 eV that is near the real gap, or above it, gives other strengths, by resonance.", "Polar modes are given at their transverse frequencies, with only the Raman area that is scattered within about 15 cm⁻¹ of those. Their longitudinal and oblique waves scatter at other frequencies, up to 418 cm⁻¹, and are left out of the lines, the total and the shares."]}, "run_times": {"this_property": ["r²SCAN DFPT Γ-point phonons, permittivity and Born charges with their ground state (16 atoms, 48 k-points, further k-points of its own for the field's response): 93 s on 16 vCPUs (Intel Xeon).", "r²SCAN DFPT Raman tensors and χ⁽²⁾ with their ground state (16 atoms, 48 k-points, 180-point k-mesh for the density and further k-points of its own for the field's response): 7.9 min on 16 vCPUs (Intel Xeon).", "Together these used 2.5 vCPU-hours."]}}